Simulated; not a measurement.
{"step": "Co(CO)3* → Co(CO)2* + CO*", "covered_by": "Co*, 3 in the cell, or 2.7 a nm²", "face": "CoSi₂(111)", "about": "Part of a network of reactions for the thermal atomic layer deposition of CoSi2 on itself. The slab was cut from the crystal at rev-vdW-DF2's lattice (a = 5.349 Å), and is 10.7 Å thick, with its lowest 50% of atoms held and Si outermost. In rev-vdW-DF2 it had the lowest surface energy of 18 endings of 9 low-index faces that aren't polar, each in its smallest cell, at chemical potentials midway between those of the film's equilibria with its two neighbouring solids. In rev-vdW-DF2's tests of this slab with Cl, CO and an adatom, a finer k-mesh than the energies' moved an energy of adsorption by up to 0.02 eV (1.6%), a wider cell (where the site was the same) by 0.01 eV (1.2%), and more held layers by 0.09 eV (7.5%), where the percentages are of those energies' mean size.", "method": "Plane-wave PAW DFT in our DFT code. rev-vdW-DF2 made the structures and vibrations, from starts that learned potentials proposed, and r²SCAN+rVV10, optB88-vdW and RPBE are single points on those structures. optB88-vdW is close kin to rev-vdW-DF2, so their agreement shows little. RPBE has no dispersion, so it binds large fragments too weakly, to the slab and to each other. A star marks what is adsorbed. Energies are electronic, with no zero-point energy unless they say so. PET-MAD ran with D3 dispersion. The slab is Co36Si72, with its lowest 54 atoms held, in a cell of 1.12 nm² by 27.5 Å, with a dipole correction. Its k-mesh is 2×2 shifted for structures and 3×3 shifted for energies, which are extrapolated from a Gaussian smearing of 0.2 eV. Each energy had a search for lower electronic states. rev-vdW-DF2's also tested for a magnet, and the other methods have spin only where it found one. But r²SCAN+rVV10, which favours magnets, was tried with spin on this layer in any case. In a bond or a structure the slab's atoms are marked (s) and the layer's (l), and z is from the slab's highest atom under the layer alone. Atoms count as bonded within 1.22 times the sum of their covalent radii plus 0.1 Å, and hollows of different stacking aren't told apart. Wavenumbers are with the slab held still, so by the reduced mass the stretch of a bond to one of its atoms is too low, by up to about half where that atom is much the lighter. The layer is held still too, so the stretch of a heavy atom's bond to one of its light atoms can be several times too low. The layer serves as the surface. Its atoms stay near their places in the lowest arrangement found in which all touch the slab, and none of the slab's moves by over about 1.8 Å. Each energy is taken against that layer alone. Whatever the equation names is added to the whole layer. Whether such a layer would form, or last at a process's temperature, isn't tested here. Each reactant and product is at its lowest found, in a cell of its own with the whole layer.", "the_layer_alone_in_rev-vdW-DF2": {"copies_by_their_bonds": {"Co to 3 Co and 4 Si": 3}}, "search": "The learned potential PET-MAD began 18 scans and 40 guesses with the bonds half made, and refined the lowest. DFT tried 2 of its lowest paths, and a lower one may exist. Moves between sites are taken to be faster than the step.", "known_errors": ["Against 15 barriers of small molecules on Ru, Rh, Ir and NiAl, derived from measurements (three are those of functionals that match molecular beams, one of them RPBE), the mean absolute error was 0.41 eV (46% of the mean size) in rev-vdW-DF2, 0.50 (55%) in r²SCAN+rVV10, 0.35 (39%) in optB88-vdW and 0.16 (18%) in RPBE. On average rev-vdW-DF2 put the 7 from the gas 0.56 eV (77%) too low, the 5 splittings on the surface 0.29 eV (31%) too low and the 3 recombinations 0.28 eV (22%) too high. In rev-vdW-DF2, 29 differences between them of over 0.2 eV (0.87 on average) were 58% off, and 86% had the right sign. So rev-vdW-DF2 missed our pass mark (0.2 eV and 25%, with differences under 50% off and 85% right in sign). RPBE met it. Trends between faces are barely tested. No measured case had a halogen, a precursor or a large ligand, or was on Mo or a silicide.", "In all 26 whole reactions that were checked against tabulated enthalpies (of metal halides, carbonyls and RuO₄), all four methods put the way from the gaseous precursor to the film too far uphill, by a mean 1.6 to 1.9 eV a molecule (47% to 57% of the mean size). Their spread doesn't show this error, and how it's shared among the steps is unknown.", "That check is of clean faces. Among spectators only two values were checked, water's binding among O on Ru and CO's barrier to burning among O on Rh (with 0.44 of a layer, against the measured 0.5), and the mean absolute error was 0.18 eV (20% of the mean size) in rev-vdW-DF2, 0.33 (37%) in r²SCAN+rVV10, 0.18 (21%) in optB88-vdW and 0.27 (30%) in RPBE. These are too few for a pass.", "A lower arrangement may exist. A fragment that is no step's reactant has seldom had such a start.", "Of 161 random states and tops on covered faces, a search twice as long from another seed found one lower by over 0.1 eV for 29 (18%), by 1.12 eV at most, and only a higher one for 25. It found one for 1 of the 2 that had none.", "In 14 random cases with no spin in the narrower cells, VASP's r²SCAN+rVV10 gave the saddles' heights over their two ends within 0.008 eV of this program's on average (1.0% of their mean size), and 0.04 eV at worst."], "outcome": "The top is a saddle that was converged on DFT's forces, with a negative curvature along its mode. DFT relaxations from its two sides gave the structures before and after it. Those could stop at 0.05 eV/Å, so either may be a shelf and no true minimum.", "top_above_the_reactants_eV": {"covered": {"rev-vdW-DF2": 0.11, "r²SCAN+rVV10": 0.16, "optB88-vdW": 0.1, "RPBE": 0.12, "range": "0.06 eV, 49% of their mean size (0.06 eV without RPBE)"}}, "top_above_the_products_eV": {"covered": {"rev-vdW-DF2": 0.29, "r²SCAN+rVV10": 0.25, "optB88-vdW": 0.32, "RPBE": 0.41, "range": "0.16 eV, 50% of their mean size (0.07 eV without RPBE)"}}, "reaction_energy_eV": {"covered": {"rev-vdW-DF2": -0.17, "r²SCAN+rVV10": -0.09, "optB88-vdW": -0.21, "RPBE": -0.29, "range": "0.20 eV, 105% of their mean size (0.12 eV without RPBE)", "signs": "agree"}}, "rates": {"about": "By transition-state theory, at kT/h over the highest in free energy of the top and the two sides, with no tunnelling, diffusion or count of equivalent paths. Where two fragments meet, a constant is per site, and is to be multiplied by both coverages. The adsorbate's atoms vibrate harmonically on a rigid slab, with imaginary modes and those under 50 cm⁻¹ raised to that, which understates the entropy of what is loosely bound. They leave out the layer's own vibrations and the entropy of its arrangements.", "°C": [200, 300, 400], "forward": {"rev-vdW-DF2_zero_point_change_to_the_top_eV": 0.01, "rev-vdW-DF2_prefactor_over_the_top_at_300_°C_per_s": "6.4e+12", "log10_rate_constant_per_s": {"rev-vdW-DF2": [11.5, 11.7, 11.9], "r²SCAN+rVV10": [10.9, 11.3, 11.5], "optB88-vdW": [11.6, 11.8, 11.9], "RPBE": [11.3, 11.6, 11.8], "range": [0.7, 0.5, 0.4], "range_without_RPBE": [0.7, 0.5, 0.4]}}, "backward": {"rev-vdW-DF2_zero_point_change_to_the_top_eV": -0.03, "rev-vdW-DF2_prefactor_over_the_top_at_300_°C_per_s": "2.3e+12", "log10_rate_constant_per_s": {"rev-vdW-DF2": [9.6, 10.1, 10.4], "r²SCAN+rVV10": [10.0, 10.4, 10.7], "optB88-vdW": [9.2, 9.8, 10.2], "RPBE": [8.2, 9.0, 9.5], "range": [1.8, 1.4, 1.2], "range_without_RPBE": [0.8, 0.6, 0.5]}}}, "in_rev-vdW-DF2": {"apart": {"Co(CO)3*": "Co to 3 Co and 1 Si; C to 1 Co (×3)", "Co(CO)2*": "Co to 3 Co and 3 Si; C to 1 Co", "CO*": "C to 1 Co"}, "along_the_path": {"before": {"eV_against_the_top_on_the_structures_mesh": -0.01, "parting_Co1–C2_Å": 1.92, "bonded": "Co to 3 Co and 3 Si; C to 1 Co (×2)"}, "top": {"eV_against_the_top_on_the_structures_mesh": 0.0, "parting_Co1–C2_Å": 2.11, "bonded": "Co to 3 Co and 3 Si; C to 1 Co (×2)"}, "after": {"eV_against_the_top_on_the_structures_mesh": -0.17, "parting_Co1–C2_Å": 2.97, "bonded": "Co to 3 Co and 3 Si; C to 1 Co (×2)"}}, "at_the_top": {"bonds_to_the_slab_Å": {"Co1–Co(s)": [2.47], "Co1–Co(l)": [2.47, 2.51], "Co1–Si(s)": [2.48, 2.56, 2.7], "C2–Co(l)": [1.83], "C6–Co(l)": [1.95]}, "own_bonds_Å": {"Co1–C2": 2.11, "C2–O3": 1.17, "Co1–C4": 1.75, "C4–O5": 1.15, "Co1–C6": 1.88, "C6–O7": 1.17}, "bader_charge_e": -0.46, "bader_charges_e": {"Co1": 0.33, "C2": 0.79, "O3": -1.07, "C4": 0.92, "O5": -1.11, "C6": 0.76, "O7": -1.06}, "work_function_eV": {"the_layer_alone": 4.92, "with_it": 5.78}, "wavenumbers_cm-1": "139i 49 51 66 70 106 131 165 201 236 288 388 393 396 413 462 492 541 1854 1891 2000", "moment_of_the_cell_μB": {"the_layer_alone": 2.09, "with_it": 0}, "structure_Å": "Co1 0.00 0.00 1.22; C2 -0.11 -1.92 2.09; O3 -0.14 -2.24 3.21; C4 1.27 0.56 2.29; O5 2.10 0.98 2.98; C6 -1.47 0.74 2.13; O7 -1.93 1.03 3.17; Co(s) -0.25 -0.20 -1.22; Si(s) -2.06 -1.25 0.00; Si(s) 1.74 -1.12 -0.30; Si(s) -0.05 1.97 -0.28; Co(l) -2.05 1.00 0.28; Co(l) -0.10 -2.33 0.31"}}, "notes": ["On the clean face's lowest proposed path DFT found no saddle, as it only falls towards the products, so there is no top to compare."], "doubts": ["Some of these results are doubtful; see the notes after them."], "notes_on_the_results": {"doubts": ["Co(CO)2* has a moment in r²SCAN+rVV10 that differs from rev-vdW-DF2's by over 2 μB, so that energy may include the slab's own magnetism.", "Co(CO)2* had the program's warning on its electronic state: changed order.", "CO* has a moment in r²SCAN+rVV10 that differs from rev-vdW-DF2's by over 2 μB, so that energy may include the slab's own magnetism.", "CO* had the program's warning on its electronic state: unconfirmed state.", "The top has a moment in r²SCAN+rVV10 that differs from rev-vdW-DF2's by over 2 μB, so that energy may include the slab's own magnetism.", "The layer alone has a moment in r²SCAN+rVV10 that differs from rev-vdW-DF2's by over 2 μB, so that energy may include the slab's own magnetism."]}, "run_times": ["a search for a fragment's layers with the learned potential PET-MAD (134 atoms): 1,951 s on 16 vCPUs (AMD EPYC).", "anneals by molecular dynamics, and relaxations with a learned potential, and not DFT (111 atoms): 130 s on one shared H100.", "relaxations with a learned potential, and not DFT (111 atoms): 1 s on one shared H100.", "rev-vdW-DF2 relaxation of a slab in our DFT code, 3 runs (111 atoms): 163 to 246 s each on 16 vCPUs (AMD EPYC).", "rev-vdW-DF2 single point on a slab in our DFT code, with a search for lower electronic states (111 atoms): 543 s on 32 vCPUs (AMD EPYC).", "a search for a fragment's poses with the learned potential PET-MAD (118 atoms): 1,697 s on 16 vCPUs (Intel Xeon).", "a search for a step's saddles with the learned potential PET-MAD (118 atoms): 2,338 s on 16 vCPUs (AMD EPYC).", "rev-vdW-DF2 search for a saddle and its ends in our DFT code, with the learned potential PET-MAD choosing the steps (118 atoms): 772 s on 16 vCPUs (AMD EPYC).", "r²SCAN+rVV10 single point on a slab in our DFT code, with a search for lower electronic states, 2 runs (111 to 118 atoms): 398 to 879 s each on 32 vCPUs (AMD EPYC, Intel Xeon).", "optB88-vdW single point on a slab in our DFT code, with a search for lower electronic states (111 atoms): 260 s on 32 vCPUs (AMD EPYC).", "RPBE single point on a slab in our DFT code, with a search for lower electronic states (111 atoms): 142 s on 32 vCPUs (AMD EPYC).", "rev-vdW-DF2 single point on a slab in our DFT code, with a search for lower electronic states, 2 runs (111 to 118 atoms): 374 to 697 s each on 16 vCPUs (AMD EPYC, Intel Xeon).", "r²SCAN+rVV10 single point on a slab in our DFT code, with a search for lower electronic states (118 atoms): 151 s on 16 vCPUs (AMD EPYC).", "optB88-vdW single point on a slab in our DFT code, with a search for lower electronic states (118 atoms): 52 s on 16 vCPUs (AMD EPYC).", "RPBE single point on a slab in our DFT code, with a search for lower electronic states (118 atoms): 61 s on 16 vCPUs (Intel Xeon).", "rev-vdW-DF2 force constants of an adsorbate by finite differences in our DFT code, 2 runs (118 atoms): 325 to 868 s each on 16 vCPUs (AMD EPYC, Intel Xeon)."]}